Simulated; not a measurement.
{"formula": "GaTaO4", "space_group": "P2/c", "property": "surface energy and band edges", "of": {"face": "(0 1 0)", "termination": "2 O, with Ga at 0.27 Å beneath it as cut"}, "method": {"name": "r²SCAN on a slab, with HSE06 for the band edges that are marked so", "program": "dft", "known_error": "In our tests on ten faces, ionisation energies were on average 0.4 eV off in HSE06 and 0.8 in r²SCAN, and up to 1.1 and 1.7 too low (MgO), and seven faces' affinities 0.3 and 0.4 eV off on average, and up to 0.9 and 1.2; the surface energy is untested."}, "notes": ["The band edges are the crystal's own, and leave out the face's states in the gap.", "The cut breaks 17.5 Ga–O (2.04 Å) bonds per nm², for the two new faces together.", "The slab is bare and stoichiometric. A learned potential (PET-OMat) chose its cut and starting positions, from which r²SCAN relaxed it, with its middle held. A reconstruction may have been missed.", "The values leave out spin–orbit coupling.", "The remaining notes are on the crystal's structure and ground state.", "In a wide-gap oxide of Ti, V, Nb, Ta, Mo or W, the gap in r²SCAN is typically 0 to 15% below the measured edge of absorption, by our tests."], "structure": {"cell": {"a": 4.595, "b": 5.574, "c": 4.966, "beta": 90.53}, "sites": [["Ga", "2e", 0, 0.1617, 0.25], ["Ta", "2f", 0.5, 0.6797, 0.25], ["O", "4g", 0.229, 0.1139, 0.9207], ["O", "4g", 0.2718, 0.386, 0.4194]], "relaxed_in": "r²SCAN", "starting_structure": "a calculated one from the Materials Cloud three-dimensional crystals database, as copied in the data set Massive Atomic Diversity", "slab": {"atoms": 36, "thickness_A": 16.7, "surface_cell": {"a": 4.59, "b": 4.97, "gamma": 90.5}}}, "values": {"surface_energy_J_per_m2": 0.92, "ionisation_energy_eV": 7.74, "electron_affinity_eV": 3.65, "ionisation_energy_hse06_eV": 8.48, "electron_affinity_hse06_eV": 3.31, "gap_at_face_eV": 3.95, "filled_surface_states_above_valence_top_eV": 0.14, "tensile_surface_stress_averaged_over_directions_N_per_m": 2.4, "outer_atoms_move_out_from_slab_middle_A": {"O": 0.0}}, "ground_state": {"method": "r²SCAN", "program": "dft", "energy_above_hull_meV_per_atom": 0, "magnetic_order": "none"}, "run_times": {"this_property": ["The learned potential PET-OMat, first guess at the structure, which DFT may not use (12 atoms): 6 s on 4 vCPUs (AMD EPYC).", "The learned potential PET-OMat, screening and relaxations of candidate slabs, 3 runs (at most 128 atoms): from 86 s (1 face) to 5.8 min (13 faces) on 16 vCPUs, summing to 8.8 min.", "r²SCAN relaxation in a fixed cell, 6 runs (cell with vacuum): from 48 s (24 atoms, 16 k-points, 5 steps) to 4.0 min (60 atoms, 12 k-points, 8 steps) on 16 vCPUs, summing to 11 min.", "r²SCAN single point, 7 runs: from 4 s (12 atoms, 5×5×5 k-mesh) to 19 s (48 atoms, 4 k-points, cell with vacuum) on 4 vCPUs (AMD EPYC), summing to 66 s.", "r²SCAN single point, 5 runs (cell with vacuum): from 11 s (36 atoms, 25 k-points) to 58 s (72 atoms, 9 k-points) on 16 vCPUs (AMD EPYC), summing to 2.1 min.", "r²SCAN single point with band energies, 3 runs (cell with vacuum): from 38 s (36 atoms, 25 k-points, bands at 38 k-points) to 2.4 min (60 atoms, 15 k-points, bands at 29 k-points) on 16 vCPUs, summing to 5.1 min.", "r²SCAN single point with band energies, 2 runs (12 atoms, bands at 1 k-point): 3 s (48 k-points) and 3 s (54 k-points) on 4 vCPUs (AMD EPYC).", "HSE06 single point with band energies (12 atoms, 48 k-points, bands at 8 k-points): 74 s on 16 vCPUs (Intel Xeon).", "HSE06 single point, 3 runs (cell with vacuum): from 91 s (24 atoms, 9 k-points) to 7.7 min (48 atoms, 4 k-points) on 16 vCPUs, summing to 14 min.", "Together these used 11 vCPU-hours.", "These runs were for 3 cuts of its faces together."]}}